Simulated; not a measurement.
{"conductor": "CuAl2 (θ phase)", "space_group": "I4/mcm (140)", "shape": "a free-standing (100) film with both faces ending in Al that, as cut, lies 1.09 Å above the next layer, of Al", "atoms_in_the_bare_cut's_repeat": "Al12Cu4", "cover_on_the_upper_face": "N", "nominal_thickness_nm_at_r²SCAN's_lattice": 0.8, "series": ["The (100) films of CuAl2 (θ phase) with both faces ending in Al that, as cut, lies 1.09 Å above the next layer, of Al, with N on the upper face", "Covers on the 0.80 nm (100) film of CuAl2 (θ phase) with both faces ending in Al that, as cut, lies 1.09 Å above the next layer, of Al"], "about": "The ballistic conductance counts the channels that are open along the current, with the atoms at rest. It's the most that this perfect periodic structure could pass, with ideal contacts, and isn't a resistivity: a real line conducts far less once it's longer than a mean free path, and roughness can scatter its surface's states most.", "method": "Plane-wave PAW DFT in VASP, in r²SCAN, PBEsol and RPBE, at 450 eV, with the datasets N, Al and Cu, about 13 Å of vacuum and no dipole correction. The structure is r²SCAN's, and in PBEsol and RPBE it's scaled evenly to that method's own bulk volume, without being relaxed again. The self-consistent run, which gives the work function, has a Gaussian smearing of 0.06 eV, and k-points that span 60 Å or more. In its fixed potential we took the bands and their slopes at 160 k-points in r²SCAN. Our own script then continued each level linearly across its cell of that mesh, found the chemical potential at 300 K, and averaged the number of open channels over the electrons' energies. The bulk's values are calculated likewise, along the same direction. The nominal thickness is that of a layer that holds the conductor's atoms at the bulk's mean volume for an atom. The adsorption energy is over the bare film and half of a molecule of N2, at 0 K and with no zero-point energy, so a negative one binds. 1 fΩ m² is 10⁻¹⁵ Ω m², and one quantum is 77.5 µS.", "structure_found_by": "It's a flat cut through the crystal. It keeps r²SCAN's bulk lattice along its plane, in the shortest repeat. PBEsol relaxed all its atoms, both as cut and from a shaken start with no symmetry. The shaken one ended no lower, to within 6 meV, so r²SCAN then relaxed the other. Longer repeats and other packings weren't searched, so it needn't be the lowest form, and a real film might reconstruct or break up. One N atom in each repeat was then set on the upper face at 6 places in turn, and the whole film was shaken and relaxed in PBEsol. Those ended up to 0.17 eV apart, and r²SCAN relaxed the lowest, in any symmetry that it nearly had and that cost it no energy. It did the same for the next that was over 0.02 eV higher, and this is the lower of the two. Other coverages, other orders and starts beneath the face weren't tried. The cover has one atom in each repeat of the bare film, or 3.5 per nm². It's perfectly ordered, so it changes the bands but scatters nothing. Its atoms lie 4.8 Å apart, in rows that are 6.0 Å apart and run at 0° to [001] and 90° to [010]. r²SCAN's relaxation has 0.1 eV of smearing, and k-points that span 40 Å or more. With those it also tried a start with parallel moments and one with mixed signs. No moment of 0.1 μB stayed that lowers the cell by 3 meV, so the final runs start with no spin.", "tests": "Our sums gave free electrons' exact conductance within 1% in one, two and three dimensions, but they can miscount at a node or a small gap, usually upwards, unless the mesh there is very fine. Several metals' bulk conductances are within about 1% of those that a second code, our DFT code, gave by another method, and CoSi's and CuAl2's within 3%. A finer mesh moved most tested bulks' by at most about 1%. In seven films, of Cu, Ru, Mo, NiAl, MoP, CoSi and NbAs, a cutoff of 600 eV, 5 Å more vacuum, denser k-points or a finer mesh for the bands moved r²SCAN's conductance by at most 1.1%, its excess energy by 0.4% and its work function by 0.03 eV (0.7%). ", "lab_check": "The conductance hasn't been checked against measurements. The work functions missed our check, on 24 clean faces of ten elements, in films of 1.5 nm or more, against Derry, Kern and Worth's recommended values (as arXiv:1902.07811 quotes them). On average r²SCAN's were 0.28 eV (5.9%) off, PBEsol's 0.20 eV (4.2%) and RPBE's 0.41 eV (8.7%), mostly too low, where our mark was 5%. Their changes between faces were 38 to 43% off, against a mark of 35%, though about 89% had the right sign.", "doubts": ["Some of these results are doubtful; see the notes after them."], "results": {"r²SCAN": {"ballistic_conductance_along": {"[001]": {"in_quanta_of_2e2_over_h_per_nm_of_width": 5.41, "per_area_of_the_cross_section_per_fOhm_m2": 0.524, "the_bulk's_per_fOhm_m2": 1.11, "over_the_bulk's": 0.47, "over_the_bare_film's": 0.661, "quanta_with_the_chemical_potential_shifted_by_eV": {"-0.2": 4.75, "-0.1": 5.7, "+0.1": 4.94, "+0.2": 4.57}, "conductivity_over_the_bulk's_if_all_states_had_one_lifetime": 0.229}, "[010]": {"in_quanta_of_2e2_over_h_per_nm_of_width": 5.66, "per_area_of_the_cross_section_per_fOhm_m2": 0.549, "the_bulk's_per_fOhm_m2": 0.928, "over_the_bulk's": 0.591, "over_the_bare_film's": 0.727, "quanta_with_the_chemical_potential_shifted_by_eV": {"-0.2": 5.01, "-0.1": 5.62, "+0.1": 5.23, "+0.2": 4.77}, "conductivity_over_the_bulk's_if_all_states_had_one_lifetime": 0.328}}, "density_of_states_at_the_chemical_potential_per_eV_and_atom_of_the_conductor": 0.372, "the_bulk's_density_of_states": 0.309, "mean_of_the_two_faces'_work_functions_eV": 4.38, "adsorption_energy_eV_per_atom": -1.27}, "PBEsol": {"lengths_scaled_by": 1.0025, "ballistic_conductance_along": {"[001]": {"in_quanta_of_2e2_over_h_per_nm_of_width": 5.35, "per_area_of_the_cross_section_per_fOhm_m2": 0.518, "the_bulk's_per_fOhm_m2": 1.14, "over_the_bulk's": 0.453, "over_the_bare_film's": 0.639, "quanta_with_the_chemical_potential_shifted_by_eV": {"-0.2": 4.88, "-0.1": 5.67, "+0.1": 4.85, "+0.2": 4.59}, "conductivity_over_the_bulk's_if_all_states_had_one_lifetime": 0.229}, "[010]": {"in_quanta_of_2e2_over_h_per_nm_of_width": 5.52, "per_area_of_the_cross_section_per_fOhm_m2": 0.534, "the_bulk's_per_fOhm_m2": 0.954, "over_the_bulk's": 0.56, "over_the_bare_film's": 0.702, "quanta_with_the_chemical_potential_shifted_by_eV": {"-0.2": 5.0, "-0.1": 5.65, "+0.1": 5.2, "+0.2": 4.8}, "conductivity_over_the_bulk's_if_all_states_had_one_lifetime": 0.312}}, "density_of_states_at_the_chemical_potential_per_eV_and_atom_of_the_conductor": 0.386, "the_bulk's_density_of_states": 0.327, "mean_of_the_two_faces'_work_functions_eV": 4.34, "adsorption_energy_eV_per_atom": -1.12}, "RPBE": {"lengths_scaled_by": 1.0202, "ballistic_conductance_along": {"[001]": {"in_quanta_of_2e2_over_h_per_nm_of_width": 5.2, "per_area_of_the_cross_section_per_fOhm_m2": 0.494, "the_bulk's_per_fOhm_m2": 1.13, "over_the_bulk's": 0.437, "over_the_bare_film's": 0.622, "quanta_with_the_chemical_potential_shifted_by_eV": {"-0.2": 4.92, "-0.1": 5.37, "+0.1": 4.75, "+0.2": 4.57}, "conductivity_over_the_bulk's_if_all_states_had_one_lifetime": 0.225}, "[010]": {"in_quanta_of_2e2_over_h_per_nm_of_width": 5.42, "per_area_of_the_cross_section_per_fOhm_m2": 0.515, "the_bulk's_per_fOhm_m2": 0.943, "over_the_bulk's": 0.547, "over_the_bare_film's": 0.703, "quanta_with_the_chemical_potential_shifted_by_eV": {"-0.2": 4.99, "-0.1": 5.54, "+0.1": 5.06, "+0.2": 4.74}, "conductivity_over_the_bulk's_if_all_states_had_one_lifetime": 0.304}}, "density_of_states_at_the_chemical_potential_per_eV_and_atom_of_the_conductor": 0.392, "the_bulk's_density_of_states": 0.335, "mean_of_the_two_faces'_work_functions_eV": 4.22, "adsorption_energy_eV_per_atom": -0.65}}, "agreement_on_the_conductance_per_area": {"[001]": {"range_across_methods_as_percent_of_their_mean": 6, "it_is": "below the bulk's in every method"}, "[010]": {"range_across_methods_as_percent_of_their_mean": 6, "it_is": "below the bulk's in every method"}}, "inside_the_film": {"about": "In r²SCAN. The shares of the conductance along [001] weigh each state by its projections on the atoms' spheres, which favour d orbitals.", "layers": 8, "spacings_of_the_top_layers_in_the_bulk_and_here_A": [[1.089, 0.956], [0.954, 1.249], [0.954, 0.734]], "the_cover": {"atoms_per_nm2": 3.5, "height_over_the_conductor's_highest_atom_A": -1.11, "bonds_within_1.25_times_its_shortest_A": {"Al": [1.85, 1.87, 1.94, 2.0]}, "percent_of_the_conductance": 5.3}, "percent_of_the_conductance_by_layer_from_the_top": [["Al2", 6.6], ["Al2", 6.2], ["Cu2", 20.5], ["Al2", 7.8], ["Al2", 8.9], ["Cu2", 24.6], ["Al2", 11.4], ["Al2", 8.8]]}, "structure_in_r²SCAN": {"repeat_A": [[4.7938, 0.0, 0.0], [0.0, 5.995, 0.0]], "currents'_directions": {"[001]": [1.0, 0.0, 0.0], "[010]": [0.0, -1.0, 0.0]}, "atoms_A": [["Al", 2.405, 4.144, 7.792], ["Al", 4.925, 2.128, 7.795], ["Al", 4.822, 5.211, 8.483], ["Al", 2.51, 1.104, 8.546], ["Cu", 6.044, 3.149, 9.861], ["Cu", 3.675, 3.165, 9.71], ["Al", 4.843, 1.065, 10.517], ["Al", 2.398, 5.186, 10.534], ["Al", 2.543, 2.071, 11.635], ["Al", 4.834, 3.936, 11.933], ["Cu", 3.591, 6.005, 12.473], ["Cu", 5.981, 6.202, 12.564], ["Al", 2.386, 3.922, 13.639], ["Al", 4.314, 1.917, 13.895], ["Al", 4.769, 5.093, 14.555], ["Al", 2.419, 0.349, 14.89], ["N", 0.591, 3.425, 13.783]]}, "notes_on_the_results": {"doubts": ["An atom moved by 0.9 Å from the bare film, so this has partly rebuilt itself, and may no longer have the named faces or the crystal's packing."]}, "run_times": ["r²SCAN relaxation of a bulk crystal, in VASP, 4 runs (1 to 6 atoms): 12 to 274 s each on 16 vCPUs (AMD EPYC).", "r²SCAN bands of a bulk crystal, in VASP (6 atoms): 454 s on 32 vCPUs (AMD EPYC).", "PBEsol relaxation of a bulk crystal, in VASP, 4 runs (1 to 6 atoms): 6 to 126 s each on 16 vCPUs (AMD EPYC).", "PBEsol bands of a bulk crystal, in VASP (6 atoms): 163 s on 32 vCPUs (AMD EPYC).", "RPBE relaxation of a bulk crystal, in VASP, 4 runs (1 to 6 atoms): 6 to 134 s each on 16 vCPUs (AMD EPYC).", "RPBE bands of a bulk crystal, in VASP (6 atoms): 176 s on 32 vCPUs (Intel Xeon).", "PBEsol relaxation of a film, in VASP, 10 runs (16 to 17 atoms): 190 to 2,739 s each on 16 vCPUs (AMD EPYC, Intel Xeon).", "r²SCAN relaxation of a film, in VASP, 3 runs (16 to 17 atoms): 1,596 to 3,902 s each on 16 vCPUs (AMD EPYC, Intel Xeon).", "r²SCAN single point of a film, in VASP, 7 runs (16 to 17 atoms): 363 to 1,498 s each on 16 vCPUs (AMD EPYC, Intel Xeon).", "r²SCAN bands of a film, in VASP, 2 runs (16 to 17 atoms): 1,260 to 3,648 s each on 16 vCPUs (AMD EPYC, Intel Xeon).", "r²SCAN single point of a bulk crystal, in VASP, 2 runs (1 to 6 atoms): 20 to 670 s each on 16 vCPUs (AMD EPYC, Intel Xeon).", "PBEsol bands of a film, in VASP, 2 runs (16 to 17 atoms): 593 to 2,448 s each on 16 vCPUs (AMD EPYC, Intel Xeon).", "PBEsol single point of a bulk crystal, in VASP, 2 runs (1 to 6 atoms): 5 to 186 s each on 16 vCPUs (AMD EPYC, Intel Xeon).", "RPBE bands of a film, in VASP, 2 runs (16 to 17 atoms): 884 to 2,144 s each on 16 vCPUs (AMD EPYC, Intel Xeon).", "RPBE single point of a bulk crystal, in VASP, 2 runs (1 to 6 atoms): 37 to 221 s each on 16 vCPUs (AMD EPYC).", "PBEsol relaxation of a film, in VASP, which ended unfinished, 6 runs (17 atoms): 1,880 to 2,909 s each on 16 vCPUs (AMD EPYC, Intel Xeon).", "r²SCAN relaxation of a molecule, in VASP, 2 runs (2 atoms): 21 to 35 s each on 16 vCPUs (AMD EPYC).", "r²SCAN single point of a molecule, in VASP (2 atoms): 20 s on 16 vCPUs (AMD EPYC).", "PBEsol single point of a film, in VASP (16 atoms): 552 s on 16 vCPUs (Intel Xeon).", "PBEsol relaxation of a molecule, in VASP, 2 runs (2 atoms): 8 to 25 s each on 16 vCPUs (AMD EPYC, Intel Xeon).", "PBEsol single point of a molecule, in VASP (2 atoms): 11 s on 16 vCPUs (AMD EPYC).", "RPBE single point of a film, in VASP (16 atoms): 252 s on 16 vCPUs (AMD EPYC).", "RPBE relaxation of a molecule, in VASP, 2 runs (2 atoms): 7 to 18 s each on 16 vCPUs (AMD EPYC, Intel Xeon).", "RPBE single point of a molecule, in VASP (2 atoms): 19 s on 16 vCPUs (AMD EPYC)."]}